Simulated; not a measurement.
{"formula": "Ba3CeCr2O9", "space_group": "C2", "property": "band gap", "method": {"name": "HSE06, without phonons or spin–orbit coupling", "program": "dft", "known_error": "In our tests on 44 magnetic insulators of 3d metals, HSE06 missed the measured gap, mostly an edge of absorption, by 0.7 eV on average, and was usually too wide."}, "notes": ["Whether the gap is direct is judged in the zone of the magnetic cell, which is twice as large as the crystal's primitive cell and folds its bands.", "The remaining notes are on the crystal's structure and ground state.", "r²SCAN+U can choose the wrong magnetic order, or give one to a crystal that really has none.", "With a U, an order of the d orbitals can distort a crystal far more than it really does."], "structure": {"cell": {"a": 9.934, "b": 5.795, "c": 7.126, "beta": 90.69}, "sites": [["Ba", "2a", 0, 0, 0], ["Ba", "4c", 0.1675, 0.4997, 0.6818], ["Ce", "2b", 0, 0.9988, 0.5], ["Cr", "4c", 0.1647, 0.4935, 0.1559], ["O", "2a", 0, 0.5063, 0], ["O", "4c", 0.086, 0.2637, 0.3153], ["O", "4c", 0.0869, 0.7317, 0.3138], ["O", "4c", 0.1834, 0.0049, 0.6852], ["O", "4c", 0.2452, 0.2671, 0.0062]], "relaxed_in": "r²SCAN+U (U = 1 eV on Ce and 1 eV on Cr)", "starting_structure": "a calculated one from the Alexandria database"}, "values": {"band_gap_eV": 2.48, "gap_type": "direct", "least_direct_gap_eV": 2.48, "sizes_of_the_largest_moments_within_atomic_spheres_μB": {"Cr": 1.69}}, "ground_state": {"method": "r²SCAN+U", "program": "dft", "energy_above_hull_meV_per_atom": 67, "band_gap_eV": 0.86, "magnetic_order": "antiferromagnetic"}, "notes_on_the_results": {"notes": ["The remaining notes are on the crystal's structure and ground state.", "The crystal's relaxation began in space group P-3m1 with 15 atoms in the primitive cell, and didn't keep that symmetry."]}, "run_times": {"this_property": ["HSE06 single point with band energies (30 atoms, 30 k-points, bands at 6 k-points, spin-polarised): 28 min on 16 vCPUs (Intel Xeon)."]}}